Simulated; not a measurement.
{"formula": "ZnBe2S3", "space_group": "Fdd2", "property": "point defect", "of": {"defect": "interstitial H"}, "method": {"name": "DD-RSH-CAM supercell at one k-point, with the atoms held where r²SCAN left them after a search in PBEsol, and corrected for its size", "program": "VASP 6.6.1, with our DFT code for the band gap and the permittivities, and pydefect 0.10.1 for the correction", "known_error": "Hydrogen's levels were 0.13 eV from measured ones on average in eight semiconductors, though in wide gaps it came out deep where a shallow state is also seen."}, "notes": ["Charges from +1 to −1 were calculated, in a supercell of 72 atoms whose images lie 10.0 Å apart. There, at one mean-value k-point, away from Γ, VASP relaxed eleven defect structures with PBEsol, and then, with r²SCAN, the best at each charge that the defect held. A relaxation stops, often at its first step in the second functional, once it is predicted to gain under 4 meV more in the first or 8 meV in the second, and that gain is counted. One that runs out of steps may have up to 50 meV left. The size correction (after Kumagai and Oba) uses a static permittivity of 7.7 to 7.8 by axis.", "Only its likeliest places were calculated, so a lower one may have been missed. Only the nearest neighbours are listed, so longer bonds may be left out.", "The remaining notes are on the crystal's structure and ground state.", "The gap in r²SCAN is typically 20 to 30% too narrow, by our tests."], "values": {"host_band_gap_eV": 4.69, "stable_charges": [1, -1], "transition_levels": [{"charges": "+1/-1", "above_valence_band_eV": 2.69, "below_conduction_band_eV": 1.99}]}, "structure": {"cell": {"a": 7.148, "b": 21.424, "c": 10.031}, "sites": [["Zn", "16b", 0.0017, 0.1696, 0], ["Be", "8a", 0, 0, 0.0005], ["Be", "8a", 0, 0, 0.4999], ["Be", "16b", 0.0009, 0.1656, 0.4991], ["S", "16b", 0.0018, 0.2576, 0.1332], ["S", "16b", 0.0161, 0.4212, 0.6233], ["S", "16b", 0.0162, 0.0825, 0.6174]], "relaxed_in": "r²SCAN", "starting_structure": "a calculated one from the Alexandria database"}, "ground_state": {"method": "r²SCAN", "program": "our DFT code", "energy_above_hull_meV_per_atom": 19, "magnetic_order": "none"}, "notes_on_the_results": {"notes": ["VASP then ran DD-RSH-CAM on three of the defect's structures and on the perfect cell, with the atoms held. Those are the states that were stable in r²SCAN or might become so, and the hybrid hasn't tested any other charge. The valence-band top is the perfect cell's highest level, moved by r²SCAN's step from its k-point to the true top, and the gap of 4.7 eV is DD-RSH-CAM's by our DFT code. DD-RSH-CAM's share of exact exchange falls from 100% at short range to 19% at long range, which is the inverse of the crystal's electronic permittivity, and is half way between at 0.4 Å.", "As the Fermi level rises through the gap, the defect's charge goes from +1 to −1. (+1/−1) lies 2.69 eV above the valence-band top and 1.99 eV below the conduction-band bottom. It takes more than one electron at once (negative U), and there the charge 0 lies 0.58 eV higher.", "Counting from the valence-band top, the study from r²SCAN's energies, in HSE06's gap of 4.1 eV, has (+1/−1) at 2.28 eV. That puts (+1/−1) 1.82 eV below HSE06's conduction-band bottom.", "At a charge of +1, it has 1 S at 1.36 Å, and one Be atom has moved 0.7 Å away from it. At a charge of −1, it has 1 Be at 1.42 Å and 1 Zn at 1.84 Å."]}, "run_times": {"this_property": ["Our DFT code, r²SCAN DFPT permittivity and Born charges with their ground state (24 atoms, 32 k-points, further k-points of its own for the field's response): 39 s on 16 vCPUs (AMD EPYC).", "Our DFT code, RPA@r²SCAN dielectric matrix at one q-point with its ground state (24 atoms, 3 k-points, 1,602 empty bands, 150 eV screening cutoff): 73 s on 16 vCPUs (AMD EPYC).", "Our DFT code, DD-RSH-CAM single point (24 atoms, 15 k-points): 73 s on 16 vCPUs (Intel Xeon).", "Our DFT code, DD-RSH-CAM's screened stand-in single point with band energies (24 atoms, 15 k-points, bands at 1 k-point): 3.5 min on 16 vCPUs (Intel Xeon).", "Our DFT code, r²SCAN single point (24 atoms, 32 k-points): 13 s on 4 vCPUs (Intel Xeon).", "Our DFT code, HSE06 single point with band energies (24 atoms, 15 k-points, bands at 1 k-point): 45 s on 16 vCPUs (AMD EPYC).", "Our DFT code, r²SCAN single point with band energies (24 atoms, 63 k-points, bands at 4 k-points): 18 s on 4 vCPUs (Intel Xeon).", "Our DFT code, r²SCAN DFPT Γ-point phonons, permittivity and Born charges with their ground state (24 atoms, 32 k-points, further k-points of its own for the field's response): 78 s on 16 vCPUs (AMD EPYC).", "pydefect, finite-size charge corrections, 13 runs: 2 to 4 s each on 4 vCPUs (AMD EPYC), summing to 32 s.", "Its runs, timed or not, include those on the perfect crystal, and the semilocal search for the defect's structures."]}}